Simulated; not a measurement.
{"formula": "CuInHfS4", "space_group": "Imma", "property": "point defect", "of": {"defect": "Co on Hf's site"}, "method": {"name": "DD-RSH-CAM supercell at one k-point, with the atoms held where r²SCAN left them after a search in PBEsol, and corrected for its size", "program": "VASP 6.6.1, with our DFT code for the band gap and the permittivities, and pydefect 0.10.1 for the correction", "known_error": "Only four levels of V to Ni in semiconductors were checked, which were 0.5 eV from measured ones on average and up to 1.2."}, "notes": ["Charges from +3 to −3 were calculated, in a supercell of 56 atoms whose images lie 10.4 Å apart. There, at one mean-value k-point, away from Γ, VASP relaxed 32 defect structures with PBEsol, and then, with r²SCAN, the best at each charge that the defect held. A relaxation stops, often at its first step in the second functional, once it is predicted to gain under 4 meV more in the first or 8 meV in the second, and that gain is counted. One that runs out of steps may have up to 50 meV left. The size correction (after Kumagai and Oba) uses a static permittivity of 16 to 31 by axis, from our DFT code's perturbation theory with r²SCAN. That functional gives this crystal a direct gap of only 0.54 eV, so the permittivity is a rough one, from a coarse k-mesh that avoids the points of high symmetry.", "Where Co has a partly filled d or f shell, its levels are less sure, since its structures and spins come from semilocal functionals, and a hybrid too can misplace such a shell.", "Only the nearest neighbours are listed, so longer bonds may be left out.", "The remaining notes are on the crystal's structure and ground state.", "r²SCAN puts Cu's and Ag's filled d levels too high, so such a compound's gap is typically 0.6 to 1.1 eV too narrow, and can close."], "caution": "Some of these results are doubtful; see the notes after them.", "values": {"host_band_gap_eV": 1.65, "stable_charges": null, "transition_levels": [{"charges": "0/-1", "above_valence_band_eV": null, "below_conduction_band_eV": null}, {"charges": "-1/-2", "above_valence_band_eV": null, "below_conduction_band_eV": null}]}, "structure": {"cell": {"a": 7.321, "b": 7.398, "c": 10.643}, "sites": [["Cu", "4e", 0, 0.25, 0.6203], ["In", "4a", 0, 0, 0], ["Hf", "4c", 0.25, 0.25, 0.25], ["S", "8h", 0, 0.0093, 0.2546], ["S", "8i", 0.2469, 0.25, 0.0085]], "relaxed_in": "r²SCAN", "starting_structure": "a calculated one from the Alexandria database"}, "ground_state": {"method": "r²SCAN", "program": "our DFT code", "energy_above_hull_meV_per_atom": 26, "magnetic_order": "none"}, "notes_on_the_results": {"notes": ["Those differ slightly, which adds to the error of any difference between the runs, and can by itself fail a check.", "VASP then ran DD-RSH-CAM on three of the defect's structures and on the perfect cell, with the atoms held. Those are the states that were stable in r²SCAN or might become so, with any other spin that lay lowest in PBEsol but that neither of the two could hold, and the hybrid hasn't tested any other charge. The valence-band top is the perfect cell's highest level, moved by r²SCAN's step from its k-point to the true top, and the gap of 1.7 eV is DD-RSH-CAM's by our DFT code. These values leave out spin–orbit coupling, which hardly changes the ground state's gap. DD-RSH-CAM's share of exact exchange falls from 100% at short range to 11% at long range, which is the inverse of the crystal's electronic permittivity, and is half way between at 0.4 Å. Where a band edge is made of d levels whose shell isn't full, DD-RSH-CAM's gap can be far too wide: by 1 to 3 eV in the monoxides from MnO to NiO (Liu et al., 2020, J. Phys.: Condens. Matter 32, 015502). In our tests it is 0.7 eV too wide in TiO₂, whose shell is empty, and in LiCoO₂, whose cobalt has no moment, it is 6.5 eV where HSE06 gives 4.2. In our tests DD-RSH-CAM gives Cu₂O its measured gap, but makes those of CuCl, CuBr and CuI 0.5 to 0.8 eV too wide.", "As the Fermi level rises through the gap, the defect's charge seems to go from 0 to −1, then −2. (0/−1) isn't settled: at a charge of −1, a further hole may well be held like the one before it, but this method can't show by how much. The charge of 0 may not be stable at all, since the state at a charge of −1 may lie lower. (−1/−2) isn't settled: at a charge of −1, a further hole may well be held like the one before it, but this method can't show by how much. Whatever that state's energy, the charges 0 and −2 cross 0.04 eV above the valence-band top and 1.61 eV below the conduction-band bottom. No positive state was found to be stable in the gap.", "Counting from the valence-band top, the study from r²SCAN's energies, in HSE06's gap of 1.3 eV, has (0/−1) shallow, about 0.018 eV from the valence-band top by a hydrogen-like model; (−1/−2) at 1.18 eV. That puts (−1/−2) 0.11 eV below HSE06's conduction-band bottom.", "At a charge of −2, with three unpaired electrons and 95% of the atoms' spin on one Co, it has 6 S at 2.47 to 2.55 Å, where Hf had 6 S at 2.56 Å. At a charge of 0, with one unpaired electron and 65% of the atoms' spin on one Co, it has 6 S at 2.32 to 2.37 Å, where Hf had 6 S at 2.56 Å.", "At a charge of 0, DD-RSH-CAM leaves a force of 1.6 eV/Å, net of any in the perfect cell, on an atom, so that state might gain up to some tenths of an eV by relaxing.", "These further numbers aren't settled. By DD-RSH-CAM's own states, at 0, −1 and −2, (−1/−2) lies 1.01 eV inside the valence band."]}, "run_times": {"this_property": ["Our DFT code, r²SCAN DFPT permittivity and Born charges with their ground state (14 atoms, 5×5×5 k-mesh, 7×7×7 k-mesh for the density and further k-points of its own for the field's response): 2.4 min on 16 vCPUs (Intel Xeon).", "Our DFT code, RPA@r²SCAN dielectric matrix at one q-point with its ground state (14 atoms, 4 k-points, 1,202 empty bands, 150 eV screening cutoff): 67 s on 16 vCPUs (Intel Xeon).", "Our DFT code, DD-RSH-CAM single point (14 atoms, 4×4×4 k-mesh): 2.6 min on 16 vCPUs (Intel Xeon).", "Our DFT code, r²SCAN single point (14 atoms, 45 k-points): 16 s on 4 vCPUs (Intel Xeon).", "Our DFT code, HSE06 single point (14 atoms, 4×4×4 k-mesh): 1.7 min on 16 vCPUs (Intel Xeon).", "Our DFT code, r²SCAN single point with band energies (14 atoms, 4×4×4 k-mesh, bands at 4 k-points): 14 s on 4 vCPUs (Intel Xeon).", "Our DFT code, r²SCAN DFPT permittivity and Born charges with their ground state (14 atoms, 3×3×3 k-mesh): 4.8 min on 16 vCPUs (Intel Xeon).", "Our DFT code, r²SCAN DFPT Γ-point phonons with their ground state (14 atoms, 3×3×3 k-mesh): 13 min on 16 vCPUs (Intel Xeon).", "pydefect, finite-size charge corrections, 39 runs: 1 to 4 s each on 4 vCPUs, summing to 87 s.", "Its runs, timed or not, include those on the perfect crystal, and the semilocal search for the defect's structures."]}}